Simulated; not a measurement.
{"formula": "PbCeAg2Br8", "space_group": "P-1", "property": "effective masses", "method": {"name": "r²SCAN+rVV10 without spin–orbit coupling or phonons, as the bare bands' conductivity masses, averaged over each edge's carriers at 300 K", "program": "The DFT code and BoltzTraP2 26.3.1"}, "notes": ["A carrier's mass is the harmonic mean over directions.", "The distance to the next band is the least at one k-point, among the states within 0.1 eV of the edge.", "A density-of-states mass gives the effective density of states at 300 K, and can lie under the conductivity mass where a band isn't parabolic.", "Spin–orbit coupling on its heavy atoms can change the masses markedly.", "Values are capped at 50 mₑ. A heavier mass is only rough, and the interpolation's noise can make it far too light.", "Coordinates of k are in the reciprocal axes of the conventional cell.", "The remaining notes are on the crystal's structure and ground state.", "r²SCAN leaves the 4f electron of trivalent Ce at the Fermi level, which can make an insulator a metal. A partly filled 4f shell has several states in r²SCAN, and a calculation can end in one that is up to 0.1 eV per atom above the lowest.", "r²SCAN+rVV10 puts Cu's and Ag's filled d levels too high, so such a compound's gap is typically 1 to 2 eV too narrow, and can close."], "caution": "Some of these results are doubtful; see the notes after them.", "structure": {"cell": {"a": 6.784, "b": 6.829, "c": 8.808, "alpha": 108.51, "beta": 90.1, "gamma": 101.15}, "sites": [["Ag", "2i", 0.5022, 0.7064, 0.1911], ["Pb", "1a", 0, 0, 0], ["Ce", "1b", 0, 0, 0.5], ["Br", "2i", 0.0849, 0.7243, 0.1995], ["Br", "2i", 0.1294, 0.7658, 0.6741], ["Br", "2i", 0.3813, 0.2411, 0.5158], ["Br", "2i", 0.4154, 0.2592, 0.0883]], "relaxed_in": "r²SCAN+rVV10", "starting_structure": "a calculated one from the Alexandria database"}, "values": {"electron_mass_mₑ": "over 50", "electron_masses_by_direction_mₑ": {"at 11° from a": "over 50", "at 12° from c": "over 50", "at 6° from the normal to the ac plane": "over 50"}, "electron_density_of_states_mass_mₑ": 32, "effective_density_of_conduction_states_at_300_K_per_cm3": 4.6e+21, "conduction_bottom_at": "zone-boundary point k = (0, 0.5, 0)", "distance_to_the_next_conduction_band_eV": 0.1, "hole_mass_mₑ": 2.3, "hole_masses_by_direction_mₑ": {"at 13° from [11−1]": 1.1, "at 12° from [111]": 2.8, "at 14° from [1−10]": 33}, "hole_density_of_states_mass_mₑ": 5.0, "effective_density_of_valence_states_at_300_K_per_cm3": 2.8e+20, "valence_top_at": "zone-boundary point k = (0.5, 0, −0.5)", "distance_to_the_next_valence_band_eV": 0.22}, "ground_state": {"method": "r²SCAN+rVV10", "program": "dft", "energy_above_hull_meV_per_atom": 43, "magnetic_order": "none"}, "notes_on_the_results": {"notes": ["The conduction band comes within 0.02 eV of its bottom at the zone-boundary point k = (0.5, 0, −0.5) too.", "Electrons, whose edge lies at the zone-boundary point k = (0, 0.5, 0): 2300 mₑ at 11° from a, 2900 at 12° from c and 9600 at 6° from the normal to the ac plane, with a harmonic mean of 3400. Their band comes within 0.02 eV of that edge at the zone-boundary point k = (0.5, 0, −0.5), where the gap counts as direct. Their density-of-states mass, with all bands and valleys, is 32.1 mₑ. At the edge's own wavevector, the next band lies 0.11 eV higher. Among the states within 0.1 eV of the edge, that vertical distance falls to about 0.10 eV.", "The gap of these bands, 0.42 eV, is well under HSE06's with spin–orbit coupling, 1.22, so their edges may be other states than the real ones, or have other shapes.", "The conduction band may be cerium's 4f, which r²SCAN misplaces.", "The remaining notes are on the crystal's structure and ground state.", "Its Ce comes out tetravalent, with no moment, which is doubtful in a compound without N, O, F or Cl: in our tests Ce was trivalent in all 30 such compounds that had a gap and a measured structure, though most of their formulas ask for that. So the real crystal, if it exists, may have moments on Ce, and then a narrower gap or none, whatever the method's usual error."], "on_the_method": {"known_error": "We have no test on bands as narrow as its electrons', whose masses depend strongly on the functional, and whose real carriers often hop as small polarons."}}, "run_times": {"this_property": ["r²SCAN+rVV10 single point with band energies, 6 runs (12 atoms, 72 k-points): from 9 s (bands at 1 k-point) to 38 s (bands at 320 k-points) on 16 vCPUs (Intel Xeon), summing to 2.0 min.", "BoltzTraP2, band interpolation and Boltzmann transport (12 atoms, 9 bands, 600 irreducible k-points): 8 s on 4 vCPUs (AMD EPYC).", "Together these used 33 vCPU-minutes."]}}